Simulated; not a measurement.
{"formula": "Ti3NiIr2GaAl2", "space_group": "Amm2", "property": "surface energy and work function", "of": {"face": "(1 3 1)", "terminations": ["NiAl, with TiGaAl at 0.50 Å beneath it as cut", "2 Ir, with 2 Ti at 0.25 Å beneath it as cut"]}, "method": {"name": "r²SCAN on a slab", "program": "dft", "known_error": "In our r²SCAN tests, work functions were 0.2 eV too low on average and up to 0.7 (37 faces of 16 crystals), and five elements' mean surface energies within 21% of measurement; compounds' are untested."}, "notes": ["The slab has no spin, so any moment that Ni would take up at the face is left out.", "The surface stress is rough: in our test on one face of a metal, it went from 0.8 to 1.9 N/m with the mesh and the thickness.", "The slab's two sides differ, so its energy and stress are their means, and any pair of numbers is in the order of the terminations.", "The slab is bare and stoichiometric. A learned potential (PET-OMat) chose its cut and starting positions, from which r²SCAN relaxed it, with its middle held. A reconstruction may have been missed, and no other thickness was tried.", "The values leave out spin–orbit coupling."], "structure": {"cell": {"a": 3.013, "b": 12.26, "c": 7.134}, "sites": [["Ti", "2a", 0, 0, 0], ["Ti", "4d", 0, 0.1929, 0.4121], ["Ni", "2a", 0, 0, 0.6044], ["Ir", "4e", 0.5, 0.1691, 0.1038], ["Ga", "2b", 0.5, 0, 0.3383], ["Al", "4e", 0.5, 0.1313, 0.7408]], "relaxed_in": "r²SCAN", "starting_structure": "a calculated one from the Open Quantum Materials Database", "slab": {"atoms": 45, "thickness_A": 11.5, "surface_cell": {"a": 7.71, "b": 7.74, "gamma": 105.9}}}, "values": {"mean_surface_energy_J_per_m2": 2.1, "work_function_eV": [4.5, 4.42], "mean_tensile_surface_stress_averaged_over_directions_N_per_m": 1.8, "outer_atoms_move_out_from_slab_middle_A": [{"Ni": -0.28, "Al": -0.05}, {"Ir": -0.19}]}, "ground_state": {"method": "r²SCAN", "program": "dft", "energy_above_hull_meV_per_atom": 12, "magnetic_order": "none"}, "notes_on_the_results": {"notes": ["The cut breaks 10.5 Ti–Al (2.88 to 2.90 Å), 10.5 Ti–Ir (2.65 to 2.68 Å), 5.2 Ti–Ga (2.85 Å), 5.2 Ti–Ti (3.01 Å), 3.5 Al–Al (3.01 Å), 3.5 Ir–Ir (3.01 Å), 3.5 Ni–Al (2.41 Å), 1.7 Ga–Ga (3.01 Å), 1.7 Ir–Al (2.63 Å), 1.7 Ir–Ga (2.66 Å), 1.7 Ni–Ga (2.42 Å) and 1.7 Ti–Ni (2.73 Å) bonds per nm², for the two new faces together."]}, "run_times": {"this_property": ["The learned potential PET-OMat, first guess at the structure, which DFT may not use (9 atoms): 8 s on 4 vCPUs (AMD EPYC).", "The learned potential PET-OMat, screening and relaxations of candidate slabs, 3 runs (at most 112 atoms): from 67 s (1 face) to 4.1 min (12 faces) on 16 vCPUs, summing to 6.6 min.", "r²SCAN relaxation in a fixed cell, 5 runs (cell with vacuum): from 41 s (27 atoms, 72 k-points, 5 steps) to 95 s (54 atoms, 36 k-points, 5 steps) on 16 vCPUs, summing to 6.0 min.", "r²SCAN single point, 10 runs: from 17 s (9 atoms, 1,584 k-points) to 2.6 min (54 atoms, 72 k-points, cell with vacuum) on 16 vCPUs, summing to 11 min.", "Together these used 6.4 vCPU-hours.", "These runs were for 5 cuts of its faces together."]}}